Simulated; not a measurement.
{"formula": "BaYCuTe3", "space_group": "Cmcm", "property": "doping limits", "method": {"name": "r²SCAN+rVV10 supercells of the charged native defects, at one k-point, corrected for their size, and set against HSE06's band edges", "program": "VASP 6.6.1, with our DFT code for the band edges and the permittivity, and pydefect 0.10.1 for the correction", "known_error": "Where two crystals' limits differed by 0.75 eV or more, the one with the lower value had reached the higher measured carrier density in 26 of 26 p-type pairs, mostly against three oxides, and 36 of 47 n-type ones, and in wide gaps the limits can be too hopeful by 0.7 eV or more."}, "notes": ["The limits are from vacancies of Ba, Y, Cu and Te; interstitial Ba, Y, Cu and Te; the antisites Te on Ba, Te on Y, Te on Cu, Ba on Te, Ba on Cu, Y on Te, Y on Ba, Y on Cu, Cu on Te, Ba on Y, Cu on Ba and Cu on Y. Net charges are in brackets, with any spin. With its electrons paired, each is taken at its usual charges, or, if it has none, at growing charges of both signs, up to one that is too great for it, and beyond 4 only as far as its ions' full charges lead. Unpaired electrons are tried where one of those states has a level for them. A listed state needn't be the defect's stable one anywhere in the gap, and at a high charge may include carriers that the host traps beside it. The supercell has 48 atoms, and its images lie 9.9 Å apart. There, at one mean-value k-point, away from Γ, VASP relaxed 118 defect structures with PBEsol, and then, with r²SCAN+rVV10, each defect's best at each charge that it held. A relaxation stops, often at its first step in the second functional, once it is predicted to gain under 4 meV more in the first or 8 meV in the second, and that gain is counted. One that runs out of steps may have up to 50 meV left. The size correction (after Kumagai and Oba) uses a static permittivity of 13.5 to 17.6 by axis.", "A limit is the Fermi level at which the first of these native defects costs nothing, and says nothing of whether a dopant dissolves or is shallow.", "The remaining notes are on the crystal's structure and ground state.", "r²SCAN+rVV10 puts Cu's and Ag's filled d levels too high, so such a compound's gap is typically 0.6 to 1.1 eV too narrow, and can close.", "With spin–orbit coupling a gap in r²SCAN+rVV10 is usually too narrow, so it needn't be nearer the real one than the gap without."], "structure": {"cell": {"a": 4.41, "b": 14.79, "c": 11.355}, "sites": [["Ba", "4c", 0, 0.2507, 0.25], ["Y", "4a", 0, 0, 0], ["Cu", "4c", 0, 0.5334, 0.25], ["Te", "4c", 0, 0.9306, 0.25], ["Te", "8f", 0, 0.3625, 0.5613]], "relaxed_in": "r²SCAN+rVV10", "starting_structure": "a measured one from the Crystallography Open Database"}, "values": {"host_band_gap_eV": 1.16, "p_type_limit_above_valence_band_eV": -0.37, "n_type_limit_below_conduction_band_eV": 0.32, "growth_for_these_limits": "the best for each doping"}, "ground_state": {"method": "r²SCAN+rVV10", "program": "our DFT code", "energy_above_hull_meV_per_atom": 0, "magnetic_order": "none"}, "notes_on_the_results": {"notes": ["Aligned by the mean electrostatic potential, HSE06's valence-band top lies 0.36 eV below r²SCAN+rVV10's, and its conduction-band bottom 0.06 eV above r²SCAN+rVV10's, whose gap is 0.74 eV with the supercell's settings. These values leave out spin–orbit coupling, which narrows the ground state's gap by 0.19 eV. The chemical potentials are bounded by the crystal's competing phases, calculated in our DFT code with r²SCAN+rVV10 at 0 K. Any lower form of its own formula is ignored.", "p-type limit: −0.37 eV, counted from the valence-band top into the gap, and so inside the band. Only with the Fermi level there would interstitial Cu (+) cost nothing. This is in the growth that favours p-type doping most, with chemical potentials, counted from the elements at 0 K, of −4.22 eV for Ba, −4.28 eV for Y, −0.27 eV for Cu and −0.04 eV for Te, in equilibrium with solid BaY₂Te₄ from the Materials Project, solid BaTe₂ from the Materials Project and solid BaTe₃ from the Materials Project.", "In that growth, with the Fermi level at the valence-band top, the formation energies, in the order in which the donors would pin it, are 0.37 eV for interstitial Cu (+), 0.69 eV for Te on Y (+), 2.59 eV for Te on Cu (3+), 1.77 eV for Y on Cu (2+), 0.89 eV for Y on Ba (+), 2.07 eV for the Te vacancy (2+), 2.20 eV for Te on Cu (2+, spin 1/2), 2.47 eV for Te on Ba (2+), 5.20 eV for Ba on Te (4+), 3.93 eV for interstitial Y (3+), 3.99 eV for Cu on Te (3+), 7.60 eV for Y on Te (5+), 7.16 eV for Y on Te (4+, spin 1/2), 5.42 eV for Ba on Te (3+, spin 1/2), 3.62 eV for Cu on Te (2+, spin 1/2), 1.84 eV for Te on Cu (+), 1.99 eV for Te on Ba (+, spin 1/2), 4.09 eV for interstitial Ba (2+), 6.19 eV for Y on Te (3+), 4.51 eV for interstitial Y (2+, spin 1/2), 5.64 eV for Ba on Te (2+), 3.26 eV for Cu on Te (+), 6.68 eV for Y on Te (2+, spin 1/2), 3.49 eV for Ba on Cu (+) and 7.58 eV for Y on Te (+, spin 1). Where a defect costs more at a greater charge, by these energies it never takes that charge with the Fermi level in the gap. Interstitial Cu (+) has 4 Te at 2.58 to 2.73 Å and 1 Y at 2.96 Å.", "n-type limit: 0.32 eV, counted from the conduction-band bottom into the gap. With the Fermi level there, the Cu vacancy (−) costs nothing. This is in the growth that favours n-type doping most, with chemical potentials, counted from the elements at 0 K, of −3.62 eV for Ba, −3.45 eV for Y, 0.00 eV for Cu and −0.61 eV for Te, in equilibrium with elemental Cu, solid BaTe from the Materials Project and solid BaY₂Te₄ from the Materials Project.", "In that growth, with the Fermi level at the conduction-band bottom, the formation energies, in the order in which the acceptors would pin it, are −0.32 eV for the Cu vacancy (−), −0.05 eV for the Ba vacancy (2−), 0.60 eV for the Y vacancy (3−), 0.59 eV for Cu on Y (2−), 1.01 eV for the Y vacancy (2−, spin 1/2), 0.66 eV for Cu on Ba (−), 2.17 eV for Te on Y (3−), 0.74 eV for Ba on Y (−), 2.84 eV for Te on Ba (3−, spin 1/2), 3.82 eV for Te on Ba (4−), 2.08 eV for Te on Ba (2−), 2.31 eV for Te on Y (2−, spin 1/2), 4.68 eV for Cu on Te (3−), 1.61 eV for Cu on Y (−, spin 1/2), 3.93 eV for Cu on Te (2−, spin 1/2), 2.27 eV for Te on Ba (−, spin 1/2), 2.68 eV for Te on Y (−), 3.62 eV for Cu on Te (−) and 8.58 eV for Y on Te (−). Where a defect costs more at a greater charge, by these energies it never takes that charge with the Fermi level in the gap. Around the Cu vacancy (−), its 4 nearest Te (at first 2.64 to 2.68 Å away) move about 0.1 Å outwards.", "Te on Ba (4+), Te on Ba (3+), Te on Y (3+) and Te on Y (2+) are left out, since each doesn't hold that charge here, and takes electrons from the valence band or from distant atoms. The Te vacancy (2−), the Te vacancy (−), interstitial Te (2−), interstitial Te (−), Te on Y (5−), Te on Y (4−), Ba on Te (2−), Ba on Te (−), Y on Te (3−) and Y on Te (2−) are left out, since each doesn't hold that charge here, and gives electrons to the conduction band or to distant atoms. Whether a defect holds a charge was tested only in PBEsol or r²SCAN, so a state that is left out might be held with the Fermi level between r²SCAN's band edge and HSE06's. The p-type limit lies beyond r²SCAN's own band edge, so such a state could pin the Fermi level sooner. A hole or an electron in a wide orbital that is made of a band's own states is taken to move with that band's edge from r²SCAN to HSE06. The formation energies above include that change, which is 0.72 eV for Te on Ba (2+), 0.36 eV for Te on Ba (+, spin 1/2), 0.24 eV for Y on Te (−), 0.12 eV for Cu on Te (3−) and 0.36 eV for Cu on Y (−, spin 1/2)."]}, "run_times": {"this_property": ["Our DFT code, r²SCAN single point, 2 runs (12 atoms): 10 s (24 k-points) and 18 s (120 k-points) on 4 vCPUs (AMD EPYC).", "Our DFT code, r²SCAN single point with band energies (12 atoms, 80 k-points, bands at 82 k-points): 15 s on 16 vCPUs (AMD EPYC).", "Our DFT code, r²SCAN single point with band energies (12 atoms, 80 k-points, bands at 17 k-points): 11 s on 4 vCPUs (AMD EPYC).", "Our DFT code, HSE06 single point with band energies (12 atoms, 48 k-points, bands at 1 k-point): 3.0 min on 16 vCPUs (AMD EPYC).", "Our DFT code, HSE06 single point (12 atoms, 48 k-points): 2.6 min on 16 vCPUs (AMD EPYC).", "Our DFT code, r²SCAN single point with band energies (12 atoms, 81 k-points, bands at 4 k-points): 20 s on 4 vCPUs (AMD EPYC).", "Our DFT code, r²SCAN DFPT Γ-point phonons, permittivity and Born charges with their ground state (12 atoms, 80 k-points, 605-point k-mesh for the density and further k-points of its own for the field's response): 2.7 min on 16 vCPUs (AMD EPYC).", "pydefect, finite-size charge corrections, 164 runs: 2 to 4 s each on 4 vCPUs, summing to 6.9 min.", "Its runs, timed or not, include those on the perfect crystal, and any on an element, but not those behind its hull of competing phases."]}}